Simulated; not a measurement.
{"formula": "CsNa2SbS4", "space_group": "I-42m", "property": "band gap", "method": {"name": "HSE06, without phonons or spin–orbit coupling, but for the values that name the coupling", "program": "dft", "known_error": "In our tests on 150 semiconductors to which it gave 1 to 4 eV, HSE06 missed the measured gap by 0.3 eV on average, and was up to about 1 eV too narrow in ionic ones."}, "notes": ["The change that spin–orbit coupling makes to the gap is from HSE06 made self-consistent with it.", "Coordinates of k are in the reciprocal axes of the conventional cell."], "structure": {"cell": {"a": 7.313, "c": 8.759}, "sites": [["Cs", "2a", 0, 0, 0], ["Na", "4d", 0, 0.5, 0.25], ["Sb", "2b", 0, 0, 0.5], ["S", "8i", 0.1873, 0.1873, 0.3497]], "relaxed_in": "r²SCAN+rVV10", "starting_structure": "a calculated one from the Alexandria database"}, "values": {"band_gap_eV": 3.56, "gap_type": "direct", "valence_top_at": "zone-boundary point k = (0, 0, 1)", "conduction_bottom_at": "zone-boundary point k = (0, 0, 1)", "least_direct_gap_eV": 3.56, "band_gap_with_spin_orbit_eV": 3.55, "least_direct_gap_with_spin_orbit_eV": 3.55}, "ground_state": {"method": "r²SCAN+rVV10", "program": "dft", "energy_above_hull_meV_per_atom": 3, "band_gap_eV": 2.77, "band_gap_with_spin_orbit_eV": 2.76, "magnetic_order": "none"}, "run_times": {"this_property": ["HSE06 single point with band energies, 2 runs (8 atoms): 10 s (16 k-points, bands at 1 k-point) and 30 s (75 k-points, bands at 5 k-points) on 16 vCPUs (Intel Xeon).", "HSE06+SOC single point with band energies (8 atoms, 16 k-points, bands at 1 k-point): 2.7 min on 16 vCPUs (Intel Xeon).", "Together these used 54 vCPU-minutes."]}}